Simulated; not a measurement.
{"formula": "FeRuRhSn", "space_group": "F-43m", "property": "Bader charges", "method": {"name": "r²SCAN, with Bader's analysis of the density", "program": "our DFT code", "known_error": "In our tests on over 100 crystals, our DFT code's and VASP's mean charges of an element differed by 0.01 e in the median, and by about 0.3 e at most, in perchlorates, where our DFT code's match a calculation with all the electrons."}, "notes": ["A Bader charge is not an oxidation state: in a salt it's usually smaller, and in an alloy it also counts how the atoms share the space.", "Our own script averages the atoms' charges, and gives any maximum of the density on a bond between two like atoms of a non-metal or metalloid to those atoms.", "Electrons between the atoms, as in an electride, count as an atom's unless the density has a maximum there.", "The values leave out spin–orbit coupling.", "The remaining notes are on the crystal's structure and ground state.", "The magnetic orders were compared without spin–orbit coupling, which is strong on Ru, and can change which is lowest.", "r²SCAN can give a metal moments that are too large, or that the real one lacks, and can choose the wrong order."], "values": {"mean_charges_e": {"Fe": 0.68, "Ru": -0.6, "Rh": -0.73, "Sn": 0.65}, "mean_basin_volumes_Å3": {"Fe": 10.8, "Ru": 17.1, "Rh": 17.0, "Sn": 14.9}}, "structure": {"cell": {"a": 6.202}, "sites": [["Fe", "4a", 0, 0, 0], ["Ru", "4c", 0.25, 0.25, 0.25], ["Rh", "4d", 0.75, 0.75, 0.75], ["Sn", "4b", 0.5, 0.5, 0.5]], "relaxed_in": "r²SCAN", "starting_structure": "a calculated one from the Alexandria database"}, "ground_state": {"method": "r²SCAN", "program": "our DFT code", "energy_above_hull_meV_per_atom": 0, "magnetic_order": "ferromagnetic"}, "run_times": {"this_property": ["Our DFT code, r²SCAN single point with Bader charges (4 atoms, 15×15×15 k-mesh, spin-polarised): 28 s on 4 vCPUs (AMD EPYC)."]}}